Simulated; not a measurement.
{"material": "amorphous La₃₈Ti₃₃Zr₂₉ oxide", "nominal_atomic_percent": {"La": 13.52, "O": 64.41, "Ti": 11.74, "Zr": 10.32}, "how_its_cells_were_made": "The learned potential PET-MAD-S 1.6 cooled 6 melts of about 102 atoms (starting temperature 3700 to 4200 K) at 82 to 270 K/ps, with its pressure corrected to DFT's, to 45% of their starting temperature, and then to 300 K in a few ps. VASP, in r²SCAN+rVV10 without spin, then relaxed each glass's atoms and volume at 0 K. Springs kept the hot anions from pairing. So fast a quench leaves more disorder than a real glass has, and the composition may really crystallise or unmix.", "cell": "Number 4 of 6. One cell's values scatter about the glass's.", "atoms_in_the_cell": {"La": 14, "O": 65, "Ti": 12, "Zr": 10}, "structure": {"method": "A learned potential's quench, last relaxed in r²SCAN+rVV10 by our DFT code.", "cubic_cell_side_angstrom": 11.136, "positions_angstrom": {"La": [[5.84, 6.49, 3.67], [1.0, 3.77, 7.79], [2.83, 8.61, 0.28], [8.23, 9.15, 4.39], [10.96, 6.67, 9.69], [10.77, 7.04, 2.57], [5.47, 3.17, 0.64], [10.27, 2.87, 0.15], [3.01, 9.11, 4.24], [7.62, 6.49, 0.2], [0.36, 10.96, 2.23], [5.77, 10.34, 1.96], [2.29, 0.5, 6.96], [0.11, 3.19, 4.15]], "O": [[3.62, 6.13, 4.15], [9.68, 10.12, 6.26], [10.06, 7.64, 4.79], [2.44, 10.68, 9.8], [0.15, 0.0, 8.24], [9.98, 9.14, 9.57], [1.07, 4.35, 10.1], [6.27, 0.0, 9.27], [7.53, 9.28, 0.1], [4.16, 4.25, 9.83], [2.68, 3.6, 5.6], [9.32, 0.18, 0.08], [2.34, 2.07, 8.78], [1.4, 7.53, 5.13], [10.12, 2.65, 8.59], [7.63, 11.08, 3.23], [0.65, 10.03, 4.47], [3.35, 4.52, 1.13], [1.48, 8.39, 9.22], [7.56, 3.04, 3.26], [10.07, 5.28, 8.05], [0.45, 1.88, 6.31], [3.63, 1.62, 0.65], [4.85, 9.69, 11.11], [8.81, 4.8, 4.62], [6.4, 1.66, 5.31], [9.68, 9.37, 2.23], [1.61, 6.42, 0.49], [7.87, 4.9, 6.99], [6.64, 10.08, 6.31], [1.83, 9.31, 6.82], [1.55, 1.91, 2.79], [5.07, 6.4, 7.6], [9.95, 1.66, 2.54], [2.12, 6.03, 7.37], [9.16, 1.91, 5.19], [0.07, 4.98, 5.76], [7.74, 2.33, 7.41], [1.83, 8.03, 2.47], [4.6, 2.44, 3.02], [9.28, 4.93, 10.45], [4.68, 8.98, 8.45], [5.96, 8.78, 3.67], [3.35, 0.74, 4.56], [6.72, 4.87, 9.68], [7.47, 8.53, 8.4], [10.2, 7.84, 7.32], [4.52, 1.4, 7.0], [3.13, 10.57, 2.21], [9.75, 7.49, 0.4], [4.39, 7.23, 1.81], [8.25, 6.65, 2.74], [1.24, 5.24, 3.39], [8.57, 0.01, 8.38], [5.83, 7.32, 10.17], [6.6, 1.01, 0.71], [3.36, 6.65, 9.73], [9.94, 4.48, 2.06], [0.84, 1.3, 0.06], [5.68, 4.21, 5.12], [0.44, 9.65, 0.3], [4.17, 8.16, 6.03], [8.02, 2.47, 10.25], [7.44, 7.28, 5.72], [6.71, 4.9, 1.72]], "Ti": [[5.14, 5.82, 9.27], [9.38, 9.39, 0.4], [3.21, 1.28, 2.64], [7.71, 0.7, 10.43], [2.66, 5.07, 10.63], [0.64, 10.02, 9.59], [5.94, 9.25, 9.79], [0.2, 8.82, 5.78], [8.44, 1.49, 3.52], [2.44, 1.28, 10.4], [9.06, 9.36, 7.97], [8.35, 4.77, 2.79]], "Zr": [[9.46, 6.12, 6.25], [2.08, 5.61, 5.33], [2.78, 6.1, 2.27], [7.45, 3.45, 5.58], [3.01, 7.79, 7.8], [9.84, 1.18, 7.19], [8.45, 4.04, 8.77], [6.03, 8.18, 6.83], [6.38, 0.7, 7.22], [4.46, 2.51, 5.11]]}}, "density": {"method": "The volume that VASP's r²SCAN+rVV10 gave after the learned potential's quench.", "known_error": "It was 4% from the measured density (root mean square) in 45 oxide glasses and dense films.", "g_per_cm3": 5.38}, "thermal_conductivity": {"method": "Calculated by the harmonic theory of Allen and Feldman, in r²SCAN+rVV10 without spin, by our plane-wave PAW DFT code. That relaxed the cell's atoms again at its volume, to 0.003 eV/Å, and found its force constants by perturbation theory, at 500 eV and Γ. They were interpolated to 4×4×4 wavevectors, with the long-ranged forces of the Born charges. A mode's diffusivity sums its couplings to the others by the heat flux, and we gave that sum's delta function a Gaussian's standard deviation of 1 meV, which is four spacings of the lower half of the modes. The modes have Bose–Einstein statistics, and the structure is frozen at every temperature. Anharmonicity, the long free paths of sound waves, any electrons' heat and a film's interfaces are left out.", "known_error": "It usually reads low, and it failed its check on films. For about 55 bulk oxide glasses at room temperature, it gave a median 0.8 of the measured value, and 0.65 to 1.1 for eight in ten. About a quarter of those were measured as diffusivities, which we multiplied by our own heat capacities. For 19 oxide and nitride films the median was 0.8 too, but that range was 0.5 to 1.6, and it predicted the changes between one laboratory's films no better than assuming none. In–Zn and In–Ga–Zn oxides read 0.45 to 0.75, and no oxide of Hf or Zr could be checked. Other temperatures are nearly unchecked, and the cold values can be much lower still, as Si₃N₄'s was at 100 K.", "at_300_k_w_per_m_k": 0.836, "along_x_y_and_z_at_300_k_w_per_m_k": [0.87, 0.824, 0.813], "by_temperature_w_per_m_k": {"100 K": 0.409, "150 K": 0.573, "200 K": 0.692, "250 K": 0.777, "300 K": 0.836, "400 K": 0.909, "500 K": 0.949, "600 K": 0.973}}, "dielectric_response": {"method": "Perturbation theory in r²SCAN+rVV10 by our DFT code, on a shifted 2×2×2 mesh, with the ions' part from the harmonic modes at Γ. One soft mode can dominate that part in a cell.", "known_error": "These weren't themselves checked against measurements. In 356 oxide cells both constants were a median 2% above those of a method in VASP, whose static constant erred by about 25% against measured oxides. That one was 1.6 to 1.8 times too high for five of nine films with much La or Zr, and only 0.4 to 0.6 of the four highest measured constants, those of Nb₂O₅, SrTa₂O₆, LaLuO₃ and a bismuth borate.", "electronic_dielectric_constant": 4.59, "static_dielectric_constant": 25.4, "mean_born_charges_e": {"La": 4.31, "O": -2.55, "Ti": 4.52, "Zr": 5.12}}, "notes_on_the_results": {"remarks": ["1 of the 6 melts showed Bragg peaks at first, and ended amorphous only when cooled again, faster."]}, "run_times": ["r²SCAN+rVV10 relaxation, perturbation theory with a field and Allen–Feldman sums in our DFT code (101 atoms): 463 s on 16 vCPUs (AMD EPYC)."]}